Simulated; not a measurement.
{"film": "amorphous In–Ga–Zn oxide (In:Ga:Zn = 1:3:2)", "defect": "one N in place of an O", "series": "N atoms in place of O in amorphous In–Ga–Zn oxide (In:Ga:Zn = 1:3:2), from site to site", "method": "Plane-wave PAW DFT in our DFT code, at the one k-point (¼, ¼, ¼) and at the film's own fixed lattice. r²SCAN found the structures, with the middle of a smooth cutoff at 330 eV in the searches and then at 540 eV. HSE06, DD-PBE0 and HISS are single points at those structures, at 510 eV. DD-PBE0 has 1/ε∞ = 0.294 of exact exchange, by the film's calculated ε∞, and HISS is a double range-separated hybrid. An even number of electrons was relaxed without spin, and then tested for a lower magnetic state in r²SCAN, but not in the hybrids. \"HSE06, relaxed\" is no single point, but has each structure converged again in HSE06. At each charge DFT relaxed starting structures about the site. Where a first round of those gave a form of the wanted sort, with an even number of electrons, a learned potential proposed more. The lowest form of that sort was taken, which needn't be the lowest in the cell. Where hops were searched, it then settled, step by step, into any lower minimum that it reaches with its charge kept, either over less than 0.2 eV or, if that minimum is no hop away, by a way no higher than its lowest hop. The film wasn't annealed about it. At −1 it's the ion N³⁻ at the chosen O's site, or within 2.5 Å of it. At 0 that N has one hole, and at +1 it's bonded to a neighbouring O, wherever the two then lie. A lone N with two holes, or one that is bonded to several O, wasn't searched. A single hole counts as trapped if two atoms have at least 0.45 of its spin in r²SCAN, by Hirshfeld's moments. r²SCAN tends to spread a hole, and to distort the film too little about it. It may find none where a hybrid would, and the hybrids' single points may bind one too weakly. That, or a missed form, would make the correlation energy U too low. A formation energy has the Fermi level at the same method's conduction edge, counts N from ½N₂ and O from ½O₂ at rest, and has Kumagai and Oba's correction for a charge's images. A level (q/q′) is the Fermi level at which those charges' lowest forms tie. Unless they say otherwise, levels are counted from the same method's conduction edge in the perfect cell, with its atoms at rest, so a positive one is in the band. The valence edge is that cell's highest filled level, and a level under it means that the holes would rather be in the band. Two charges' forms may lie at different places, and what is calculated from both then includes the energy of that move. The edges are from a 2×2×2 mesh through Γ. Electrons that spread over more than a quarter of the atoms are the band's, and give no value. Atoms' charges and spins, lengths and harmonic wavenumbers are r²SCAN's, the last with all but the defect's own atoms held. A free energy adds the ideal gases, those atoms' modes and an O₂'s spin states, less the chosen O's three modes for each O of the film that those atoms include or replace, and no other change in the film's vibrations or edges. To see whether the glass itself had relaxed, each of r²SCAN's forms was undone and relaxed, which can miss a gain. A form one hop away wasn't, and may include one. It's the end of a hop that was recorded, and others may end lower. In, Ga and Zn count as bonded to O, F or N within 2.65, 2.35 and 2.5 Å, and to Cl within 0.35 more. Two anions are bonded within 2.1 Å, or 2.3 with Cl. A metal's count of O leaves out an added O₂. Its bond to O is broken or made if it passes that length by 0.15 Å on both sides. Coordinates are in Å from the middle of the defect's anions, or from the O that has most of a lone hole, as are a form's distances to the chosen site and to other forms. The film's change leaves out any atom that is added or taken out, with its bonds.", "film's_making": "The film is modelled by 8 cubic, periodic and stoichiometric cells of 168 atoms, with no surface and no hydrogen of their own. A learned potential cooled each from a melt, at 10 K/ps from 1,900 to 700 K, at no pressure. r²SCAN relaxed the cells to zero pressure, though a cube keeps a shear stress of about 1 GPa, and aged them: it put a vacancy (neutral, and +2) or a proton at each O, or a hydride beside each metal atom, relaxed, undid that and relaxed again, and kept any form that was over 0.04 eV lower with no O–O or metal–metal bond. A wider search can still find lower ones. A sputtered or ALD film isn't made so, and its structure may differ.", "known_errors": "At 30 sites of ten such defects in three compositions, r²SCAN's search was repeated with up to twice the starts and other random shakes. Of their 55 forms, 51 kept their energy within 0.05 eV. The other four differed by 0.3 to 0.5 eV (20 to 35% of r²SCAN's mean gap), two each way, so a search can miss a lower form. In cells four times as large, relaxed again in r²SCAN at the lower cutoff and with no new search, 55 formation energies moved by 0.13 eV, and 39 levels by 0.12 (root mean squares; both about 9% of that gap). Those of charged added O, of two holes and of two trapped electrons moved by up to 0.5. At the same structures, 16 r²SCAN levels differed in VASP by 0.04 eV, and 47 formation energies by 0.08 (root mean squares; 3 and 6% of that gap). From each method's conduction edge, 27 two-electron levels of added O, and of N, F or Cl in an O's place, lay on average 0.60 eV higher in r²SCAN than in the RPA with G₀W₀'s edge, and 0.42 higher in HSE06 (20 and 14% of G₀W₀'s gap). DD-PBE0's and HISS's differed from the RPA's by 2 and 4% of it (root mean squares).", "lab_check": "No energy or level of this defect in an amorphous film was compared with a measurement, so those and their trends with composition are unchecked. In crystals, the enthalpies of making Zn₃N₂, GaN and InN from their metals' oxides and N₂, with O₂ given off, were compared with measured ones, at 298 K and with r²SCAN's harmonic modes. HSE06's were 8% too low (0.39 eV for each N; a root mean square), which misses our bar of 0.2 eV, DD-PBE0's 8%, r²SCAN's 6% and HISS's 3%. HSE06's changes between metals were off by 22% of the measured changes, within our bar of 50%. In crystalline ZnO, the (0/−1) level's depth under the conduction edge was compared with a measured optical threshold. HSE06's was 45% too shallow (0.95 eV), which misses our bar of 0.3 eV, r²SCAN's 72%, DD-PBE0's 30% and HISS's 27%, though a threshold can overstate a level's depth. There HSE06 puts most of the neutral form's hole on N, as is observed. The level's change between oxides is unchecked. HSE06's gap of amorphous InGaZnO₄ is 21% under measured ones, and DD-PBE0's and HISS's are 8 to 9% over.", "cell": {"atoms": "In12 Ga36 Zn24 O96", "side_Å": 12.77, "film's_density_g/cm³": 5.48}, "site": "cell 6, site 134 (Ga2Zn), an O that was chosen at random, apart from its cell's others", "that_O_in_the_perfect_film": {"its_metals_(and_how_many_O_each_has)": "Ga at 1.82 Å (4 O), Ga at 1.83 Å (4 O), Zn at 1.99 Å (5 O)", "Bader_charge_e": -1.31, "electron's_potential_energy_over_the_mean_at_O_eV": -0.18, "atoms_within_3.5_Å_of_it_xyz": "O 0.00 0.00 0.00; Ga 0.78 -1.36 0.91; Ga -0.48 0.13 -1.76; Zn -1.87 0.28 0.62; O -2.14 0.92 -1.37; Ga 0.71 2.57 0.60; O -1.19 2.51 0.66; O 2.55 -1.02 0.94; O 0.07 -2.92 0.14; O 2.01 2.05 -0.64; O 1.00 1.74 2.18; O -2.61 -1.53 0.28; O -1.33 -1.36 -2.42; O 0.64 -1.28 2.80; O 0.62 0.89 -2.98; O -2.09 0.54 2.53; Zn -1.74 -2.78 -0.95"}, "cell's_gap_eV": {"r²SCAN": 1.71, "HSE06": 2.84, "DD-PBE0": 3.98, "HISS": 3.83, "HSE06, relaxed": 2.96}, "calculated_static_permittivity_in_the_correction": 11.3, "charges": [{"charge": "+1", "starting_structures": "33, of which 3 shared their charge with a band, or had no bond to hold it", "it_is": "N bonded to an O", "bonds": ["O–N at 1.493 Å"], "its_anions": [{"atom": "O", "its_metals_(and_how_many_O_each_has)": "Zn at 2.04 Å (5 O), In at 2.34 Å (5 O)", "Bader_charge_e": -0.83}, {"atom": "N", "its_metals_(and_how_many_O_each_has)": "Ga at 1.86 Å (3 O), Ga at 1.95 Å (3 O), Zn at 2.03 Å (3 O)", "Bader_charge_e": -0.93}], "from_the_chosen_site_Å": 1.68, "film's_change": {"furthest_move": "Ga by 1.10 Å", "move_over_0.5_Å": "2 Ga and 2 O", "bonds_broken": "1 In–O, 2 Ga–O and 1 Zn–O", "bonds_made": "2 Ga–O and 1 Zn–O"}, "atoms_within_3.5_Å_xyz": "O -0.02 -0.75 -0.02; N 0.02 0.75 0.02; Ga 1.34 1.27 1.23; Ga -0.25 1.57 -1.71; Zn -1.69 -1.18 -1.11; Zn -1.72 1.58 0.65; O -2.80 0.17 -0.17; O -1.26 0.31 -2.57; In -0.67 -2.44 1.45; O 1.00 0.54 2.95; O -1.78 2.55 -1.18; O 3.07 0.85 1.06", "its_own_atoms'_wavenumbers_cm⁻¹": [822, 764, 491, 388, 353, 272], "highest_filled_Kohn–Sham_level,_where_it's_over_the_valence_edge_and_lies_at_the_defect,_from_the_conduction_edge_eV": {"HSE06": -2.64, "DD-PBE0": -3.76, "HISS": -3.56, "HSE06, relaxed": -2.58}, "formation_energy_eV": {"r²SCAN": 5.81, "HSE06": 5.97, "DD-PBE0": 6.52, "HISS": 6.71, "HSE06, relaxed": 6.01}, "of_which_the_images'_correction_in_r²SCAN_eV": 0.09, "to_add_for_a_free_energy_eV": {"against": "1 bar of N₂ and 0.2 bar of O₂"}}, {"charge": "0", "starting_structures": "7, of which 1 shared their charge with a band, or had no bond to hold it", "its_anions": [{"atom": "N", "its_metals_(and_how_many_O_each_has)": "Ga at 1.85 Å (3 O), Ga at 1.87 Å (3 O), Zn at 1.96 Å (4 O)", "Bader_charge_e": -1.19, "spin": 0.73}], "atoms_with_at_least_0.1_of_the_hole's_spin": [{"atom": "N", "its_metals_(and_how_many_O_each_has)": "Ga at 1.85 Å (3 O), Ga at 1.87 Å (3 O), Zn at 1.96 Å (4 O)", "Bader_charge_e": -1.19, "spin": 0.73, "is_the_defect's_own_atom": true}], "from_the_chosen_site_Å": 0.11, "film's_change": {"furthest_move": "O by 0.40 Å", "bonds_broken": "1 In–O"}, "atoms_within_3.5_Å_xyz": "N 0.00 0.00 0.00; Ga 0.85 -1.34 0.96; Ga -0.47 0.25 -1.79; Zn -1.81 0.41 0.64; O -2.13 1.05 -1.38; O 0.04 -2.87 0.19; Ga 0.69 2.73 0.62; O 1.95 2.11 -0.62; O -2.61 -1.38 0.27; O -1.21 2.65 0.68; O 2.64 -1.07 0.93; O 0.98 1.84 2.17; O -1.34 -1.24 -2.43; O 0.69 -1.18 2.83; O 0.59 1.04 -3.03; Zn -1.75 -2.67 -0.94; O -2.09 0.68 2.55", "formation_energy_eV": {"r²SCAN": 4.65, "HSE06": 4.73, "DD-PBE0": 4.73, "HISS": 4.79, "HSE06, relaxed": 4.73}}, {"charge": "−1", "starting_structures": "23", "it_is": "a nitride ion", "its_anions": [{"atom": "N", "its_metals_(and_how_many_O_each_has)": "Ga at 1.84 Å (3 O), Ga at 1.85 Å (3 O), Zn at 1.97 Å (4 O), Ga at 2.10 Å (4 O)", "Bader_charge_e": -1.61}], "from_the_chosen_site_Å": 0.26, "film's_change": {"furthest_move": "Ga by 0.38 Å", "bonds_broken": "1 In–O"}, "atoms_within_3.5_Å_xyz": "N 0.00 0.00 0.00; Ga 0.72 -1.49 0.81; Ga -0.54 -0.09 -1.77; Zn -1.87 0.03 0.60; Ga 0.53 1.98 0.45; O -1.39 2.27 0.65; O -2.25 0.71 -1.52; O 2.03 1.83 -0.72; O 0.89 1.59 2.20; O 2.55 -1.39 0.86; O 0.00 -3.15 0.11; O 0.54 0.67 -3.06; O 0.61 -1.49 2.74; O -2.71 -1.74 0.22; O -1.37 -1.59 -2.45; O -2.16 0.30 2.53", "its_own_atoms'_wavenumbers_cm⁻¹": [786, 577, 512], "highest_filled_Kohn–Sham_level,_where_it's_over_the_valence_edge_and_lies_at_the_defect,_from_the_conduction_edge_eV": {"r²SCAN": -1.02, "HSE06": -2.04, "DD-PBE0": -3.14, "HISS": -2.88, "HSE06, relaxed": -2.13}, "formation_energy_eV": {"r²SCAN": 3.78, "HSE06": 3.51, "DD-PBE0": 3.06, "HISS": 3.28, "HSE06, relaxed": 3.47}, "of_which_the_images'_correction_in_r²SCAN_eV": 0.15, "to_add_for_a_free_energy_eV": {"against": "1 bar of N₂ and 0.2 bar of O₂", "100 °C": -0.05}}], "between_the_charges'_forms_in_r²SCAN_Å": {"+1 and 0": 1.6, "+1 and −1": 1.9, "0 and −1": 0.4}, "levels_from_the_conduction_edge_eV": {"(+1/−1)": {"r²SCAN": -1.01, "HSE06": -1.23, "DD-PBE0": -1.73, "HISS": -1.72, "HSE06, relaxed": -1.27}, "(+1/0)": {"r²SCAN": -1.16, "HSE06": -1.24, "DD-PBE0": -1.79, "HISS": -1.93, "HSE06, relaxed": -1.28}, "(0/−1)": {"r²SCAN": -0.87, "HSE06": -1.22, "DD-PBE0": -1.66, "HISS": -1.51, "HSE06, relaxed": -1.26}}, "those_levels_over_the_valence_edge_eV": {"(+1/−1)": {"r²SCAN": 0.69, "HSE06": 1.61, "DD-PBE0": 2.25, "HISS": 2.11, "HSE06, relaxed": 1.69}, "(+1/0)": {"r²SCAN": 0.55, "HSE06": 1.6, "DD-PBE0": 2.19, "HISS": 1.9, "HSE06, relaxed": 1.68}, "(0/−1)": {"r²SCAN": 0.84, "HSE06": 1.62, "DD-PBE0": 2.32, "HISS": 2.32, "HSE06, relaxed": 1.7}}, "correlation_energy_U,_the_second_electron's_level_less_the_first's_eV": {"r²SCAN": 0.29, "HSE06": 0.03, "DD-PBE0": 0.13, "HISS": 0.41, "HSE06, relaxed": 0.02}, "stablest_of_these_charges_at_the_conduction_edge,_before_any_hop": {"r²SCAN": "−1", "HSE06": "−1", "DD-PBE0": "−1", "HISS": "−1", "HSE06, relaxed": "−1"}, "those_methods_agree_on_it": true, "formation_energy_of_this_site's_bare_vacancy,_before_any_settling_elsewhere,_by_charge_eV": {"+2": {"r²SCAN": 5.17, "HSE06": 5.49, "DD-PBE0": 6.52, "HISS": 6.73, "HSE06, relaxed": 5.58}, "0": {"r²SCAN": 3.77, "HSE06": 3.64, "DD-PBE0": 3.75, "HISS": 4.12, "HSE06, relaxed": 3.65}}, "energy_of_filling_it_from_½N₂,_with_electrons_at_the_conduction_edge_eV": {"from charge 0 to −1": {"r²SCAN": 0.01, "HSE06": -0.13, "DD-PBE0": -0.69, "HISS": -0.84, "HSE06, relaxed": -0.18}, "from charge +2 to −1": {"r²SCAN": -1.39, "HSE06": -1.99, "DD-PBE0": -3.46, "HISS": -3.45, "HSE06, relaxed": -2.12}}, "note_on_the_runs": "A run of rough relaxations has up to four, with the time of all and the steps of the longest.", "run_times": ["rough r²SCAN relaxations of a search, in our DFT code, 32 runs (168 atoms): 106 to 1,536 s each on 4 vCPUs (AMD EPYC, Intel Xeon).", "relaxations with a learned potential, and not DFT, 2 runs (168 atoms): 4 to 5 s each on one shared H100.", "r²SCAN relaxation and single point, in our DFT code, 5 runs (168 atoms): 173 to 612 s each on 8 vCPUs (AMD EPYC, Intel Xeon).", "single points in HSE06, DD-PBE0, HISS, with the search for lower states, in our DFT code, 3 runs (168 atoms): 44 to 106 s each on one H100.", "HSE06 relaxation and single point, in our DFT code, 3 runs (168 atoms): 23 to 64 s each on one H100.", "r²SCAN force constants by finite differences, in our DFT code, 3 runs (168 atoms): 170 to 710 s each on 8 vCPUs (AMD EPYC, Intel Xeon).", "the molecule N₂ in each method, with its modes, in our DFT code (2 atoms): 301 s on 8 vCPUs (Intel Xeon).", "the molecule O₂ in each method, in our DFT code (2 atoms): 68 s on one H200.", "rough r²SCAN relaxations of a search, in our DFT code (168 atoms): 54 s on 8 vCPUs (AMD EPYC).", "single points in HSE06, DD-PBE0, HISS, with the search for lower states, in our DFT code (168 atoms): 40 s on one H200.", "HSE06 relaxation and single point, in our DFT code (168 atoms): 32 s on one H200.", "single points in r²SCAN, HSE06, DD-PBE0, HISS, with the search for lower states, in our DFT code (168 atoms): 119 s on one H200.", "single points in HSE06, with the search for lower states, in our DFT code (168 atoms): 43 s on one H200."]}